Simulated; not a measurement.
{"formula": "BaSrNiF6", "space_group": "P-31c", "property": "relaxed structure and formation energy", "method": {"name": "r²SCAN+U (U = 2.4 eV on Ni)", "program": "dft", "known_error": "On oxides and halides with a U in our tests, it missed measured formation enthalpies by 0.03 eV per atom and volumes by 1% on average. Its competing phases and elements may have used any of our builds. Put on one zero, their energies agreed within 0.13 meV per atom in nine of ten, but about one magnetic run in fifty ended in another state."}, "notes": ["A learned potential took the relaxation's first steps, and DFT finished it. No distortion of lower symmetry was looked for, except any that an order of spins or orbitals brings, so the crystal may be unstable against one.", "The hull is built from a list of measured and predicted phases of these elements, in the same method. Most of those were relaxed by a learned potential and then loosely by DFT, which in a few left the potential's cell as it was.", "The energies of the metals with a U, and of O₂, F₂ and Cl₂, each have a shift that is fitted to measured formation enthalpies.", "In our tests on fluorides of Cr and Co, the method favoured the metal's higher valence by about 0.2 eV per metal atom, which bears on the energy above the hull.", "The formation energy is relative to bcc Ba, fcc Sr (ferromagnetic in r²SCAN, unlike the real metal; the moments lower that metal by about 8 meV per Sr atom), Ni's fitted energy and F₂'s fitted energy.", "Our list of phases has no other structure of this formula, so none was compared.", "In our tests on five chlorides and bromides, the gap in r²SCAN with a U was up to 1.5 eV too narrow. We have tested no fluoride, whose gap may be several eV too narrow.", "r²SCAN+U can choose the wrong magnetic order, or give one to a crystal that really has none."], "caution": "Some of these results are doubtful; see the notes after them.", "structure": {"cell": {"a": 5.859, "c": 10.74}, "sites": [["Ba", "2b", 0, 0, 0], ["Sr", "2c", "1/3", "2/3", 0.25], ["Ni", "2d", "2/3", "1/3", 0.25], ["F", "12i", 0.0487, 0.3826, 0.643]], "relaxed_in": "r²SCAN+U (U = 2.4 eV on Ni)", "before_relaxation": {"source": "a calculated one from the Alexandria database", "space_group": "P-31c", "cell": {"a": 5.924, "c": 10.839}, "sites": [["Ba", "2b", 0, 0, 0], ["Sr", "2c", "1/3", "2/3", 0.25], ["Ni", "2d", "2/3", "1/3", 0.25], ["F", "12i", 0.0472, 0.3822, 0.6429]]}}, "values": {"formation_energy_eV_per_atom": -3.491, "energy_above_hull_meV_per_atom": 110, "band_gap_eV": 5.5, "gap_is_direct": false, "least_direct_gap_eV": 5.51, "density_g_per_cm3": 4.14, "volume_Å3_per_atom": 17.74, "magnetic_order": "ferromagnetic", "kind_of_order_is_decided_in_this_method": false, "net_moment_μB_per_formula_unit": 2.0, "dimensions_of_bonding": 3, "is_polar": false, "nearest_neighbours_Å": {"Ni–F": 2.02, "Sr–F": 2.4, "Ba–F": 2.61}, "neighbours": {"Ba": "6 F at 2.61 Å [BaF₆ octahedron]", "Sr": "6 F at 2.40 Å [SrF₆ octahedron, angles 72 to 99°]", "Ni": "6 F at 2.02 Å [NiF₆ octahedron]", "F": "1 Ni at 2.02 Å, 1 Sr at 2.40 Å and 1 Ba at 2.61 Å"}, "shortest_distances_of_other_pairs_Å": {"Sr–Ni": 3.38}, "lowest_mixture_of_other_formulas": [{"formula": "Ba6Ni7F26", "space_group": "Immm", "share_of_atoms": 0.619, "formation_energy_eV_per_atom": -3.204, "structure_is_by_analogy": true}, {"formula": "SrF2", "space_group": "Fm-3m", "share_of_atoms": 0.333, "formation_energy_eV_per_atom": -4.254, "structure_is_from": "the Materials Project"}, {"formula": "BaF2", "space_group": "Fm-3m", "share_of_atoms": 0.048, "formation_energy_eV_per_atom": -4.197, "structure_is_from": "the Materials Project"}], "energy_above_that_mixture_meV_per_atom": 110}, "notes_on_the_results": {"notes": ["Another state ties with parallel spins, which are shown by convention.", "The lowest orders that were compared lie within 1 meV per magnetic atom of each other, so in this method the crystal would order only below about 10 K, if at all, unless other pairs of spins couple more strongly.", "Through its 6 F, Ba shares corners with 6 Sr and 6 Ni. Through its 6 F, Sr shares edges with 3 Ni, and corners with 6 Ba. Through its 6 F, Ni shares edges with 3 Sr, and corners with 6 Ba.", "The magnetic order is undecided, since the lowest states are too close to rank with confidence.", "Occupations of the d shells' natural orbitals, out of 1 for each spin, with U = 2.4 eV on Ni: Ni, majority 1.00 × 5 and minority 1.00 × 3, 0.10 × 2.", "The band gap is indirect, from a point near k = (0.57, −0.29, 0.17) to a point near k = (0.21, 0.2, 0.36). Both edges of the gap belong to the minority spin. The least direct gap within one spin lies at a point near k = (0.25, 0.21, 0.44). Here k is in the reciprocal axes of the conventional cell."]}, "run_times": {"relaxation_and_ground_state": ["The learned potential PET-OMat, first guess at the structure, which DFT may not use (18 atoms): 14 s on 4 vCPUs (AMD EPYC).", "r²SCAN+U single point, 5 runs (18 atoms): from 12 s (48 k-points, light settings) to 23 s (48 k-points, spin-polarised, light settings) on 4 vCPUs (AMD EPYC), summing to 96 s.", "r²SCAN+U single point, 6 runs (spin-polarised): from 13 s to 23 s (both of those: 36 atoms, 32 k-points, light settings) on 16 vCPUs (AMD EPYC), summing to 99 s.", "r²SCAN+U relaxation (18 atoms, 48 k-points, spin-polarised, 4 steps): 12 s on 16 vCPUs (AMD EPYC).", "r²SCAN+U single point with band energies, 3 runs (18 atoms, 150 k-points, spin-polarised): from 16 s (bands at 21 k-points) to 20 s (bands at 57 k-points) on 16 vCPUs (AMD EPYC), summing to 54 s.", "Together these used 51 vCPU-minutes."]}}